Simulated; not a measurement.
{"formula": "Ac2CdRuO6", "space_group": "P2_1/c", "property": "Mössbauer parameters", "of": {"nucleus": "99Ru"}, "method": {"name": "r²SCAN", "program": "dft", "known_error": "In our tests its isomer shifts missed 11 measured ones by 0.06 mm/s on average, of a range of 1.9."}, "notes": ["The parameters are for atoms at rest. Velocities are for the γ ray of 89.4 keV. The coupling is eQVzz, for the excited level's tabulated quadrupole moment Q of +231 mb (Stone, IAEA, INDC(NDS)-0833, 2021).", "The hyperfine field rests on the calculated magnetic order, leaves out its orbital and dipolar parts, which can be as large, and isn't given as a value. In our tests on two oxides, with parallel spins, it was 0.9 and 2.9 times the measured one.", "The isomer shift is against Ru metal, from the density at the nucleus by a straight line that is fitted to the measured shifts of 11 sites. Four of those are complex ions, which we calculated in salts of our own choice. We haven't compared this nucleus's calculated couplings with measured ones.", "The gradients are those of the magnetic state, whose order, uneven filling of the orbitals or slight distortion can give a site a gradient or an asymmetry that the structure's symmetry forbids.", "The gradient at Ru depends on how its open d shell is filled, which spin–orbit coupling, left out here, can change. In our tests on four salts of Fe with nearly degenerate d orbitals, the splittings were mostly 1.6 to 3 times too large.", "The remaining notes are on the crystal's structure and ground state.", "The magnetic orders were compared without spin–orbit coupling, which is strong on Ru, and can change which is lowest.", "r²SCAN can choose the wrong magnetic order, or give one to a crystal that really has none."], "caution": "The crystal's structure or ground state is in some doubt; see the notes after the results.", "values": {"sites": {"Ru": {"isomer_shift_mm_per_s": -0.29, "quadrupole_coupling_mm_per_s": 1.32, "Vzz_1e21_V_per_m2": 17.0, "asymmetry": 0.67, "Vzz_axis": "at 31° to its shortest bond (to O)", "contact_hyperfine_field_T": null}}}, "structure": {"cell": {"a": 5.795, "b": 5.955, "c": 10.012, "beta": 124.46}, "sites": [["Cd", "2a", 0, 0, 0], ["Ac", "4e", 0.2624, 0.0543, 0.7518], ["Ru", "2d", 0.5, 0, 0.5], ["O", "4e", 0.1746, 0.0256, 0.2653], ["O", "4e", 0.2607, 0.6846, 0.0407], ["O", "4e", 0.3654, 0.2191, 0.0544]], "relaxed_in": "r²SCAN", "starting_structure": "a calculated one from the Alexandria database"}, "ground_state": {"method": "r²SCAN", "program": "dft", "energy_above_hull_meV_per_atom": 0, "magnetic_order": "ferromagnetic", "kind_of_order_is_decided_in_this_method": false}, "notes_on_the_results": {"notes": ["At Ru the calculation gives a contact hyperfine field of −36.5 T, counted as positive along the crystal's net spin moment.", "By Löwdin's projections, Ru's d orbitals hold 6.19 electrons, and dxy + dx²−y² − (dxz + dyz)/2 − dz² is +0.57, with z along the axis of Vzz. These counts move charge from anions to cations, so they compare only between sites with like neighbours, and to about 0.03 electron. A positive imbalance makes Vzz more positive, but uneven p orbitals, which aren't counted, often outweigh it.", "The remaining notes are on the crystal's structure and ground state.", "The magnetic order is undecided, since the lowest states are too close to rank with confidence.", "The gap depends on the order: in r²SCAN and on the same k-points, another state, with opposed spins and no net moment, has a gap that is 0.18 eV wider.", "Without a U, the gap in r²SCAN of a compound with moments on an open d shell can be several times too narrow."]}, "run_times": {"this_property": ["r²SCAN single point with electric field gradients (20 atoms, 160 k-points, spin-polarised): 92 s on 16 vCPUs (Intel Xeon).", "r²SCAN single point (20 atoms, 160 k-points, spin-polarised): 1.9 min on 16 vCPUs (Intel Xeon).", "Together these used 54 vCPU-minutes."]}}